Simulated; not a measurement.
{"formula": "C18H14N4O6Zn", "space_group": "P-1", "property": "effective masses", "method": {"name": "r²SCAN+rVV10 without spin–orbit coupling or phonons, as the bare bands' conductivity masses, averaged over each edge's carriers at 300 K", "program": "The DFT code and BoltzTraP2 26.3.1"}, "notes": ["A carrier's mass is the harmonic mean over directions.", "The distance to the next band is the least at one k-point, among the states within 0.1 eV of the edge.", "Values are capped at 50 mₑ. A heavier mass is only rough, and the interpolation's noise can make it far too light.", "Coordinates of k are in the reciprocal axes of the conventional cell."], "caution": "Some of these results are doubtful; see the notes after them.", "values": {"electron_mass_mₑ": 4.3, "electron_masses_by_direction_mₑ": {"at 16° from b": 2.3, "at 17° from the normal to the bc plane": 4.7, "at 9° from the normal to the ab plane": 18}, "electron_density_of_states_mass_mₑ": 5.6, "effective_density_of_conduction_states_at_300_K_per_cm3": 3.3e+20, "conduction_bottom_at": "zone-boundary point k = (0.5, 0, 0)", "distance_to_the_next_conduction_band_eV": 0.18, "hole_mass_mₑ": 14, "hole_masses_by_direction_mₑ": {"at 2° from c": 5.3, "at 22° from the normal to the ac plane": "over 50", "at 22° from the normal to the bc plane": "over 50"}, "hole_density_of_states_mass_mₑ": 17, "effective_density_of_valence_states_at_300_K_per_cm3": 1.7e+21, "valence_top_at": "zone-boundary point k = (0, 0.5, 0.5)", "distance_to_the_next_valence_band_eV": 0.02}, "structure": {"cell": {"a": 7.155, "b": 7.724, "c": 8.299, "alpha": 64.26, "beta": 74.46, "gamma": 83.91}, "sites": [["Zn", "1a", 0, 0, 0], ["C", "2i", 0.1062, 0.1379, 0.581], ["C", "2i", 0.1712, 0.3664, 0.8608], ["C", "2i", 0.1712, 0.3439, 0.6944], ["C", "2i", 0.1786, 0.2711, 0.3988], ["C", "2i", 0.2437, 0.4881, 0.5163], ["C", "2i", 0.2469, 0.5429, 0.8345], ["C", "2i", 0.2453, 0.4469, 0.3666], ["C", "2i", 0.3154, 0.6842, 0.6616], ["C", "2i", 0.3156, 0.6639, 0.4999], ["O", "2i", 0.1074, 0.2325, 0.0182], ["O", "2i", 0.2835, 0.8644, 0.0035], ["O", "2i", 0.4556, 0.9526, 0.3145], ["N", "2i", 0.1016, 0.1746, 0.7234], ["N", "2i", 0.3851, 0.8016, 0.3281], ["H", "2i", 0.051, -0.0022, 0.6144], ["H", "2i", 0.1812, 0.2364, 0.2848], ["H", "2i", 0.247, 0.5642, 0.9551], ["H", "2i", 0.301, 0.5523, 0.2267], ["H", "2i", 0.3297, 0.8445, 0.1122], ["H", "2i", 0.3745, 0.817, 0.6433], ["H", "2i", 0.3895, 0.9307, 0.8928]], "relaxed_in": "r²SCAN+rVV10", "starting_structure": "a measured one from the Crystallography Open Database"}, "ground_state": {"method": "r²SCAN+rVV10", "program": "dft", "energy_above_hull_meV_per_atom": 294, "magnetic_order": "none"}, "notes_on_the_results": {"notes": ["Holes, whose edge lies at the zone-boundary point k = (0, 0.5, 0.5): 5.26 mₑ at 2° from c, 72 at 22° from the normal to the ac plane and 150 at 22° from the normal to the bc plane, with a harmonic mean of 14.2. Their density-of-states mass, with all bands and valleys, is 16.6 mₑ. At the edge's own wavevector, the next band lies 0.24 eV lower. Among the states within 0.1 eV of the edge, that vertical distance falls to about 0.02 eV.", "HSE06 puts the valence top at zone-boundary point k = (0.5, 0, 0.5), so the holes' masses may differ from these.", "The remaining notes are on the crystal's structure and ground state.", "Its volume ends 6% smaller than in the measured structure from which it began. The calculation leaves out thermal and zero-point expansion.", "In our tests on crystals of molecules, so narrow a gap in r²SCAN+rVV10 was typically 25 to 40% narrower than HSE06's, which may itself be too narrow."], "on_the_method": {"known_error": "We have no test on crystals of molecules or on bands as narrow as its electrons' and holes', whose masses depend strongly on the functional, and whose real carriers often hop as small polarons."}}, "run_times": {"this_property": ["r²SCAN+rVV10 single point with band energies, 6 runs (43 atoms, 36 k-points): from 7 s (bands at 2 k-points) to 26 s (bands at 320 k-points) on 16 vCPUs (AMD EPYC), summing to 94 s.", "BoltzTraP2, band interpolation and Boltzmann transport (43 atoms, 6 bands, 372 irreducible k-points): 5 s on 4 vCPUs (AMD EPYC).", "Together these used 25 vCPU-minutes."]}}